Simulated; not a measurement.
{"material": "AgMg(110) on Nb₂C(01−12) (anti-CdI₂ structure)", "family": "metal films on conducting carbides and nitrides", "design": {"metal": "AgMg(110)", "substrate": "Nb2C(01-12)"}, "interface": "AgMg(110) on Nb₂C(01−12) (anti-CdI₂ structure)", "metal_structure": "caesium chloride", "model": "A clean film on a clean face, at 0 K. It is strained to a common cell with at least six of its atoms to a layer, and never to a smaller one or a multiple of that, even where the two lattices match, so it usually meets the face at many different sites. The work of adhesion is the work to part them, or twice the metal's surface energy if that is less. The contact angle follows from it by the Young–Dupré equation.", "method": "r²SCAN+rVV10 with PAW at 450 eV, in the DFT code. The learned potential PET-MAD searched for the face's reconstruction and the film's placing, and DFT relaxed the lowest that it found, with the ceramic's lower half held and the film's outer layers rigid. There is no dipole correction. Each material's crystal and surface energy, and an insulator's band edges, were calculated once beforehand, and aren't among this design's timed runs.", "check_against_measurements": {"summary": "The work of adhesion was compared with published wetting, mostly read at second hand (Samsonov 1980, Xiao 1996, Nicholas 1998, Frage 2002, and others). Nearly all is of liquid drops, whose works were divided by 0.78, the median ratio of the liquids' measured tensions to the calculated surface energies. Only six pairs on these crystals were scored, too few for a verdict. Changes between Ag, Cu, Co and Ni on TiN were 0.89 J/m² off, against 1.68 for predicting none. The one change of substrate was 2.7 J/m² off, against a single doubtful angle for Co on ZrN, so the least change is supported only for a change of metal. On TiN and TiC, Ag, Cu, Co and Sn came out 0.5 to 1.2 J/m² too high. Pairs that reacted in the laboratory or were disputed were left out, though some are allowed here, such as Co on TiC. The angle was not scored, and the height is unchecked. Those six are all on the rock salt structure. Two that were found later, Cu on Mo₂C and Ag on Ti₂SnC, were missed by 0.1 and 0.2 J/m². The second was calculated to wet fully, so its value is just twice silver's surface energy. The other structures are unchecked, as are films of Sb, Bi and compounds.", "properties": {"work of adhesion": {"bar": "missed, with an error in a change of 1.30 J/m² where at most 0.45 was allowed, on 4 independent changes where 8 were needed", "least_change_taken_as_resolved": "1.5 J/m²"}}}, "known_limit": "The work to part is the strained film's, while the metal's surface energy is the unstrained one. The contact angle, the cap on the work of adhesion and any interface energy therefore mix the two, and may be biased where the strain changes the film's area by over 5%, as it does in this cell. The size of that bias wasn't calculated.", "warnings": ["The film is perfectly ordered, and none of its elements is let gather at a face. Its contact angle is only formal."], "caution": "Some of these results are doubtful; see the notes after them.", "work_of_adhesion_J_per_m2": 2.18, "work_to_part_J_per_m2": 2.59, "work_to_part_before_sides_relax_J_per_m2": 3.32, "work_to_part_by_PET_MAD_J_per_m2": 2.17, "given_back_as_sides_relax_J_per_m2": {"film": 0.66, "ceramic": 0.07}, "contact_angle_degrees": 0, "metal_surface_energy_J_per_m2": 1.09, "ceramic_surface_energy_mean_of_both_faces_J_per_m2": 2.98, "first_layer_above_highest_ceramic_atom_angstrom": 2.05, "first_layer_to_nearest_ceramic_atom": {"Ag–Nb": {"least_angstrom": 2.86, "mean_angstrom": 3.03, "film_atoms": 8, "film_atoms_near_the_least": 7, "near_means_within_angstrom": 0.35}, "Ag–C": {"least_angstrom": 2.33, "mean_angstrom": 3.46, "film_atoms": 8, "film_atoms_near_the_least": 2, "near_means_within_angstrom": 0.35}, "Mg–Nb": {"least_angstrom": 2.91, "mean_angstrom": 3.02, "film_atoms": 8, "film_atoms_near_the_least": 8, "near_means_within_angstrom": 0.35}, "Mg–C": {"least_angstrom": 2.28, "mean_angstrom": 3.28, "film_atoms": 8, "film_atoms_near_the_least": 3, "near_means_within_angstrom": 0.35}}, "in_the_top_angstrom_of_a_cell_of_the_bare_face": "2 Nb and 1 C", "area_angstrom2": 114.9, "film_principal_strains": [0.0045, -0.0642], "angle_as_laid_between_film_shortest_in_plane_bond_and_face_shortest_repeat_degrees": 19.9, "k_mesh": [3, 2, 1], "crystals": ["Nb₂C is indexed in P-3m1, with a = 3.127 Å, c = 4.972 Å, as DFT relaxed it. It started from the Materials Project's entry mp-2318, which PET-MAD relaxed first.", "AgMg is indexed in Pm-3m, with a = 3.288 Å, as DFT relaxed it. It started from the Crystallography Open Database's entry 1509456, which PET-MAD relaxed first."], "structure_relaxed_by_PET_MAD": {"cell_angstrom": [[3.127, 7.352, 0.0], [-12.508, 7.352, 0.0], [0.0, 0.0, 28.448]], "elements": ["Nb", "Nb", "Nb", "Nb", "Nb", "C", "C", "C", "C", "C", "Nb", "Nb", "Nb", "Nb", "Nb", "Nb", "Nb", "Nb", "Nb", "Nb", "C", "C", "C", "C", "C", "Nb", "Nb", "Nb", "Nb", "Nb", "Nb", "Nb", "Nb", "Nb", "Nb", "C", "C", "C", "C", "C", "Nb", "Nb", "Nb", "Nb", "Nb", "Nb", "Nb", "Nb", "Nb", "Nb", "C", "C", "C", "C", "C", "Nb", "Nb", "Nb", "Nb", "Nb", "Nb", "Nb", "Nb", "Nb", "Nb", "C", "C", "C", "C", "C", "Nb", "Nb", "Nb", "Nb", "Nb", "Mg", "Mg", "Mg", "Mg", "Mg", "Mg", "Mg", "Mg", "Ag", "Ag", "Ag", "Ag", "Ag", "Ag", "Ag", "Ag", "Mg", "Mg", "Mg", "Mg", "Mg", "Mg", "Mg", "Mg", "Ag", "Ag", "Ag", "Ag", "Ag", "Ag", "Ag", "Ag", "Mg", "Mg", "Mg", "Mg", "Mg", "Mg", "Mg", "Mg", "Ag", "Ag", "Ag", "Ag", "Ag", "Ag", "Ag", "Ag", "Mg", "Mg", "Mg", "Mg", "Mg", "Mg", "Mg", "Mg", "Ag", "Ag", "Ag", "Ag", "Ag", "Ag", "Ag", "Ag"], "positions_angstrom": [[-7.816, 12.781, 5.5], [-7.816, 5.429, 5.5], [-4.689, 5.429, 5.5], [1.565, 5.429, 5.5], [-1.562, 5.429, 5.5], [-9.379, 11.296, 5.636], [-6.252, 11.296, 5.636], [-6.252, 3.944, 5.636], [0.002, 3.944, 5.636], [-3.125, 3.944, 5.636], [-7.815, 9.859, 6.082], [-4.688, 9.859, 6.082], [-1.561, 9.859, 6.082], [-10.942, 9.859, 6.082], [-1.561, 2.507, 6.082], [-9.38, 7.494, 7.195], [-6.253, 7.494, 7.195], [-3.126, 7.494, 7.195], [0.0, 0.142, 7.195], [0.0, 7.494, 7.195], [-7.817, 13.334, 7.532], [-7.817, 5.982, 7.532], [-4.69, 5.982, 7.532], [1.564, 5.982, 7.532], [-1.563, 5.982, 7.532], [-9.38, 11.84, 7.851], [-6.254, 11.84, 7.851], [-6.254, 4.488, 7.851], [0.0, 4.488, 7.851], [-3.127, 4.488, 7.851], [-7.817, 9.488, 9.018], [-4.69, 9.488, 9.018], [-1.563, 9.488, 9.018], [-10.944, 9.488, 9.018], [-1.563, 2.136, 9.018], [-9.381, 7.98, 9.327], [-6.254, 7.98, 9.327], [-3.127, 7.98, 9.327], [-0.0, 0.628, 9.327], [-0.0, 7.98, 9.327], [-10.94, 6.478, 9.651], [-7.818, 6.477, 9.649], [-4.689, 6.478, 9.66], [1.566, 6.475, 9.663], [-1.562, 6.478, 9.65], [-9.383, 11.48, 10.836], [-6.26, 11.459, 10.786], [-6.252, 4.114, 10.811], [0.002, 4.124, 10.81], [-3.125, 4.123, 10.823], [-7.826, 9.98, 11.169], [-4.69, 9.967, 11.144], [-1.56, 9.978, 11.168], [-10.945, 9.978, 11.168], [-1.563, 2.63, 11.167], [-9.381, 8.466, 11.472], [-6.261, 8.462, 11.456], [-3.118, 8.46, 11.474], [-0.002, 1.113, 11.463], [0.002, 8.466, 11.466], [-7.799, 13.447, 12.67], [-7.816, 6.08, 12.666], [-4.71, 6.127, 12.717], [1.568, 6.12, 12.776], [-1.579, 6.093, 12.677], [-9.359, 11.997, 13.031], [-6.252, 11.982, 12.961], [-6.257, 4.639, 13.012], [-0.004, 4.654, 12.981], [-3.148, 4.661, 13.016], [-7.789, 10.503, 13.266], [-4.69, 10.505, 13.216], [-4.696, 3.193, 13.256], [-10.941, 10.537, 13.244], [-1.575, 3.167, 13.261], [-0.229, 8.082, 14.417], [1.433, 2.676, 16.084], [-5.228, 9.823, 16.034], [-3.167, 5.296, 15.25], [-1.48, 2.404, 16.107], [-9.168, 12.504, 15.253], [-9.301, 7.978, 14.502], [-6.325, 5.051, 15.297], [-3.273, 8.204, 14.504], [-0.256, 4.9, 15.412], [-8.219, 9.973, 16.045], [-6.307, 8.003, 14.393], [-4.268, 2.822, 16.059], [1.493, 6.898, 16.174], [-12.368, 8.148, 14.386], [-6.128, 12.343, 15.298], [-2.24, 9.345, 18.343], [0.074, 5.853, 18.278], [-7.235, 11.61, 18.098], [-4.485, 7.322, 17.751], [-2.648, 4.273, 18.214], [-0.11, 0.271, 18.32], [-9.726, 9.171, 18.377], [-7.93, 6.109, 17.806], [-1.686, 7.192, 16.656], [-0.007, 3.094, 18.398], [-6.954, 8.673, 18.21], [-5.395, 4.772, 18.043], [0.404, 8.676, 18.293], [-9.932, 12.043, 18.021], [-10.597, 6.928, 16.715], [-4.69, 10.546, 18.496], [-0.949, 7.658, 20.624], [1.396, 3.982, 20.624], [-6.03, 9.496, 20.624], [-3.685, 5.82, 20.624], [-1.34, 2.144, 20.624], [-8.376, 13.172, 20.624], [-8.766, 7.658, 20.624], [-6.421, 3.982, 20.624], [-3.49, 8.577, 20.624], [-1.145, 4.901, 20.624], [-8.571, 10.415, 20.624], [-6.226, 6.739, 20.624], [-3.881, 3.063, 20.624], [1.592, 6.739, 20.624], [-11.307, 8.577, 20.624], [-5.835, 12.253, 20.624], [-2.122, 9.496, 22.948], [0.223, 5.82, 22.948], [-7.203, 11.334, 22.948], [-4.858, 7.658, 22.948], [-2.513, 3.982, 22.948], [-0.167, 0.306, 22.948], [-9.939, 9.496, 22.948], [-7.594, 5.82, 22.948], [-2.317, 6.739, 22.948], [0.028, 3.063, 22.948], [-7.398, 8.577, 22.948], [-5.053, 4.901, 22.948], [0.419, 8.577, 22.948], [-9.744, 12.253, 22.948], [-10.134, 6.739, 22.948], [-4.662, 10.415, 22.948]]}, "structure_relaxed_by_DFT": {"cell_angstrom": [[3.127, 7.352, 0.0], [-12.508, 7.352, 0.0], [0.0, 0.0, 28.448]], "elements": ["Nb", "Nb", "Nb", "Nb", "Nb", "C", "C", "C", "C", "C", "Nb", "Nb", "Nb", "Nb", "Nb", "Nb", "Nb", "Nb", "Nb", "Nb", "C", "C", "C", "C", "C", "Nb", "Nb", "Nb", "Nb", "Nb", "Nb", "Nb", "Nb", "Nb", "Nb", "C", "C", "C", "C", "C", "Nb", "Nb", "Nb", "Nb", "Nb", "Nb", "Nb", "Nb", "Nb", "Nb", "C", "C", "C", "C", "C", "Nb", "Nb", "Nb", "Nb", "Nb", "Nb", "Nb", "Nb", "Nb", "Nb", "C", "C", "C", "C", "C", "Nb", "Nb", "Nb", "Nb", "Nb", "Mg", "Mg", "Mg", "Mg", "Mg", "Mg", "Mg", "Mg", "Ag", "Ag", "Ag", "Ag", "Ag", "Ag", "Ag", "Ag", "Mg", "Mg", "Mg", "Mg", "Mg", "Mg", "Mg", "Mg", "Ag", "Ag", "Ag", "Ag", "Ag", "Ag", "Ag", "Ag", "Mg", "Mg", "Mg", "Mg", "Mg", "Mg", "Mg", "Mg", "Ag", "Ag", "Ag", "Ag", "Ag", "Ag", "Ag", "Ag", "Mg", "Mg", "Mg", "Mg", "Mg", "Mg", "Mg", "Mg", "Ag", "Ag", "Ag", "Ag", "Ag", "Ag", "Ag", "Ag"], "positions_angstrom": [[-7.816, 12.781, 5.5], [-7.816, 5.429, 5.5], [-4.689, 5.429, 5.5], [1.565, 5.429, 5.5], [-1.562, 5.429, 5.5], [-9.379, 11.296, 5.636], [-6.252, 11.296, 5.636], [-6.252, 3.944, 5.636], [0.002, 3.944, 5.636], [-3.125, 3.944, 5.636], [-7.815, 9.859, 6.082], [-4.688, 9.859, 6.082], [-1.561, 9.859, 6.082], [-10.942, 9.859, 6.082], [-1.561, 2.507, 6.082], [-9.38, 7.494, 7.195], [-6.253, 7.494, 7.195], [-3.126, 7.494, 7.195], [0.0, 0.142, 7.195], [0.0, 7.494, 7.195], [-7.817, 13.334, 7.532], [-7.817, 5.982, 7.532], [-4.69, 5.982, 7.532], [1.564, 5.982, 7.532], [-1.563, 5.982, 7.532], [-9.38, 11.84, 7.851], [-6.254, 11.84, 7.851], [-6.254, 4.488, 7.851], [0.0, 4.488, 7.851], [-3.127, 4.488, 7.851], [-7.817, 9.488, 9.018], [-4.69, 9.488, 9.018], [-1.563, 9.488, 9.018], [-10.944, 9.488, 9.018], [-1.563, 2.136, 9.018], [-9.381, 7.98, 9.327], [-6.254, 7.98, 9.327], [-3.127, 7.98, 9.327], [0.0, 0.628, 9.327], [0.0, 7.98, 9.327], [-10.942, 6.476, 9.645], [-7.817, 6.476, 9.641], [-4.69, 6.476, 9.652], [1.566, 6.474, 9.652], [-1.565, 6.476, 9.643], [-9.383, 11.5, 10.831], [-6.26, 11.48, 10.789], [-6.251, 4.13, 10.81], [0.001, 4.142, 10.813], [-3.126, 4.139, 10.82], [-7.823, 9.995, 11.149], [-4.692, 9.982, 11.13], [-1.559, 9.993, 11.148], [-10.945, 9.995, 11.147], [-1.561, 2.641, 11.148], [-9.382, 8.476, 11.457], [-6.261, 8.475, 11.455], [-3.115, 8.472, 11.465], [-0.001, 1.121, 11.457], [-0.002, 8.47, 11.452], [-7.797, 13.481, 12.667], [-7.813, 6.111, 12.64], [-4.703, 6.152, 12.694], [1.566, 6.154, 12.759], [-1.575, 6.126, 12.66], [-9.365, 12.02, 13.013], [-6.249, 12.006, 12.953], [-6.252, 4.659, 13.0], [-0.001, 4.669, 12.973], [-3.139, 4.676, 12.993], [-7.797, 10.527, 13.24], [-4.684, 10.53, 13.19], [-4.692, 3.204, 13.233], [-10.936, 10.55, 13.216], [-1.58, 3.171, 13.23], [-0.19, 8.112, 14.383], [1.453, 2.684, 16.074], [-5.174, 9.869, 16.012], [-3.136, 5.286, 15.213], [-1.47, 2.443, 16.095], [-9.198, 12.486, 15.235], [-9.268, 8.024, 14.455], [-6.305, 5.09, 15.266], [-3.248, 8.214, 14.455], [-0.209, 4.93, 15.312], [-8.163, 9.994, 16.031], [-6.287, 8.048, 14.362], [-4.27, 2.844, 16.035], [1.503, 6.92, 16.158], [-12.361, 8.156, 14.363], [-6.132, 12.373, 15.251], [-2.256, 9.335, 18.307], [0.061, 5.853, 18.247], [-7.25, 11.655, 18.055], [-4.448, 7.284, 17.611], [-2.664, 4.282, 18.194], [-0.096, 0.253, 18.31], [-9.703, 9.146, 18.346], [-7.971, 6.137, 17.747], [-1.654, 7.201, 16.594], [-0.003, 3.085, 18.394], [-6.903, 8.663, 18.179], [-5.423, 4.781, 18.061], [0.41, 8.689, 18.276], [-9.948, 12.032, 18.027], [-10.652, 6.981, 16.588], [-4.71, 10.565, 18.496], [-0.956, 7.659, 20.611], [1.39, 3.983, 20.611], [-6.037, 9.497, 20.611], [-3.692, 5.821, 20.611], [-1.347, 2.145, 20.611], [-8.382, 13.173, 20.611], [-8.773, 7.659, 20.611], [-6.428, 3.983, 20.611], [-3.496, 8.578, 20.611], [-1.151, 4.902, 20.611], [-8.578, 10.416, 20.611], [-6.232, 6.74, 20.611], [-3.887, 3.064, 20.611], [1.585, 6.74, 20.611], [-11.314, 8.578, 20.611], [-5.842, 12.254, 20.611], [-2.128, 9.497, 22.936], [0.217, 5.821, 22.936], [-7.21, 11.335, 22.936], [-4.864, 7.659, 22.936], [-2.519, 3.983, 22.936], [-0.174, 0.307, 22.936], [-9.946, 9.497, 22.936], [-7.6, 5.821, 22.936], [-2.324, 6.74, 22.936], [0.021, 3.064, 22.936], [-7.405, 8.578, 22.936], [-5.06, 4.902, 22.936], [0.412, 8.578, 22.936], [-9.75, 12.254, 22.936], [-10.141, 6.74, 22.936], [-4.669, 10.416, 22.936]]}, "work_of_adhesion_is_capped": "The calculated work to part is larger than the metal's own work of cohesion, so the work of adhesion is the latter. The work to part is the interface's, and a margin of under about 0.1 J/m² doesn't settle which would break first.", "notes_on_the_results": {"warnings": ["The first layer's atoms have moved sideways against one another by 0.8 Å in rms, so that layer has turned or rearranged under the rest of the film, and the results are for that structure. In PET-MAD this placing takes 2.17 J/m² to part, against a median of 2.14 for all 16.", "The first layer has been pulled out of shape. For 1 of its 8 Ag, the nearest atom of the film's other layers is 3.81 Å away, against 2.85 Å as it was laid. Parting the film just behind that layer wasn't calculated.", "In every placing that PET-MAD tried, some atom left its layer, so this interface is not abrupt."]}, "run_times": ["search of a film's placings with PET-MAD (139 atoms): 140 s on 16 vCPUs (AMD EPYC).", "r²SCAN+rVV10 relaxation of a slab, 6 runs (64 to 139 atoms): 82 to 748 s each on 16 vCPUs (AMD EPYC, Intel Xeon)."]}